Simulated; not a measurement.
{"material": "amorphous SiO₂/largely crystalline HfO₂ with an oxide layer of Ta, at 3.6×10¹⁴ cations/cm²", "family": "thinner and thicker dipole layers between amorphous silica and largely crystalline hafnia", "design": {"dopant": "Ta", "codopant": null, "share": 50, "cations": 4}, "added_cations_1e14_per_cm2": {"Ta": 3.63}, "method": "Learned potentials made this structure. NEP89 quenched the two films, and PET-MAD relaxed them, and then, with every mass set to 25 u, melted the middle of the stack at 5000 K, held it at 3200 K for 4.5 ps, cooled it to 1400 K in 9 ps and then to 100 K, and relaxed it. r²SCAN at 500 eV (PAW, Γ point, dipole correction) then relaxed it for up to 12 steps, towards 0.12 eV/Å. Atoms tagged 0 stayed where the potentials put them, and those tagged 2 moved as one body. The undoped stacks' and crystalline oxides' values were calculated beforehand in the DFT code, with the same PAW files. A threshold shift is the vacuum step of a blank, which is the same stack with a layer of HfO₂, less this stack's. The blank's layer has as many cations as this one. What HSE06 adds to the blank is taken from a blank with eight. No cell was tested for whether bonds still join the silica to the hafnia.", "check_against_measurements": "At this dose the method failed its check. With La, Al and Y, mean shifts from the blank were 0.165 V off, where predicting no shift gives 0.166, though the three came out in the measured order. From the stack with no layer, which wasn't the check's zero, they were 0.05 V off. The measured values were interpolated or scaled from other doses, and the other elements and quantities are unchecked at this one. Measured with Ta alone, in other stacks: about +0.1 V from a cap of unknown dose (Sato et al., VLSI Symposium 2008).", "limits": "There is no silicon channel, gate metal or fixed charge, and the layer was put at the interface by hand. The potentials have no explicit long-range electrostatics. PET-MAD's energies favour large dipoles more than r²SCAN's do, so it probably exaggerates differences between layers. The slab's free faces can set its gap. The melt's height is fixed by an assumed volume for each oxide, which the added thickness mostly repeats.", "note": "This is one small glass. Its step scatters from glass to glass by 0.6 to 1.2 V, depending on the layer, so only the mean of many is a prediction. A state's shares are as the DFT code divides it among the atoms, and another division would give other shares.", "zero_of_the_shifts": "The blank only adds HfO₂ to HfO₂, which should shift nothing, yet its vacuum step lies 0.21 ± 0.05 V from that of the stack with no layer, for an unknown cause. So the zero of these shifts is unsure by about that much, and those from the blank were mostly more negative than the measured ones.", "threshold_shift_of_all_cells_V": {"mean": -0.264, "standard_error": 0.068, "cells": 128, "mean_from_the_stack_with_no_layer": -0.051}, "r2SCAN": {"vacuum_step_hafnia_less_silica_eV": -0.49, "slab_gap_eV": 3.629, "highest_filled_state_shares": {"O": 0.94, "Si": 0.0, "Hf": 0.02, "Ta": 0.03}, "lowest_empty_state_shares": {"O": 0.37, "Si": 0.05, "Hf": 0.01, "Ta": 0.57}, "threshold_shift_V": 0.199, "largest_force_left_eV_per_angstrom": 0.076, "dopants": {"Ta": {"effective_coordination_number": 4.43, "oxygen_bond_angstrom": 1.908, "share_of_its_oxygens_on_Si": 0.18, "share_of_its_oxygens_on_Hf": 0.65}}, "Si_O_Si_bridges": 46, "oxygens_on_one_Si": 4, "O_O_bonds": 0}, "structure_from_the_learned_potentials": {"cell_angstrom": [10.5, 10.5, 28.0], "elements": "O O O O Si O O Si O Si O Si O O O O O Si Si O O Si Si Si O Si O O O Si O O O Si Si O O O Si O Si O O Si O Si O O Si O O O O O Si O O O O O O Si O Si Si O O O Si O O Si O O Hf O O O O O Hf O Hf Hf O O O Hf Hf O Hf Hf O O Hf Hf O O O O O O O O O Hf O O Hf Hf O O O O O O O Hf O O O Hf Hf Hf O Hf Hf O O O Hf O O O Hf O O O Hf O Hf O Hf O O O O O O O O Ta Ta O Ta Ta O O", "tags": "11101010110011101010101001111111010100000111000000000001100111001111000111221212221211212222211111112212122121221211212111211122221221122111212211111111111111", "positions_angstrom": [[2.815, 5.65, 11.451], [7.604, 8.266, 9.676], [9.83, 2.108, 12.066], [5.884, 2.443, 5.523], [0.704, 1.426, 11.555], [0.564, 1.267, 5.438], [7.252, 2.015, 12.28], [8.22, 1.629, 8.324], [8.836, 6.131, 9.566], [3.998, 5.211, 10.406], [4.979, 0.571, 7.289], [3.121, 4.092, 7.706], [6.75, 10.155, 11.344], [0.377, 9.053, 9.745], [0.931, 7.612, 11.873], [8.508, 2.124, 5.284], [9.071, 8.871, 11.736], [9.2, 8.319, 5.901], [1.492, 8.14, 9.003], [8.0, 7.351, 5.295], [5.631, 1.296, 9.6], [5.835, 0.018, 8.542], [7.541, 8.768, 11.212], [1.862, 1.843, 8.801], [3.276, 1.653, 5.655], [4.365, 7.798, 9.092], [8.459, 1.795, 9.879], [3.237, 4.942, 9.03], [0.208, 5.102, 11.228], [1.35, 6.239, 11.057], [8.264, 4.039, 11.019], [1.236, 6.616, 9.479], [7.012, 6.582, 7.572], [9.13, 5.374, 10.98], [3.934, 6.487, 6.193], [2.978, 8.484, 9.583], [9.583, 1.3, 7.52], [5.411, 6.386, 5.499], [4.66, 1.943, 6.473], [0.157, 7.94, 5.251], [6.974, 6.236, 5.97], [0.716, 10.345, 11.957], [3.171, 1.941, 9.753], [8.453, 2.474, 11.328], [1.915, 0.639, 7.709], [9.534, 1.0, 5.917], [1.792, 3.168, 7.838], [2.84, 7.321, 5.334], [8.152, 7.243, 8.532], [7.395, 0.229, 8.135], [2.162, 9.77, 5.448], [4.149, 7.168, 7.635], [7.429, 4.682, 5.652], [3.195, 5.057, 6.418], [1.643, 8.293, 5.831], [4.756, 1.444, 11.944], [4.865, 6.594, 10.11], [9.048, 9.944, 5.65], [7.467, 2.858, 7.565], [6.682, 7.796, 12.241], [4.786, 3.809, 10.735], [6.204, 0.793, 12.381], [4.41, 3.12, 7.562], [1.981, 0.748, 6.064], [4.58, 2.169, 10.481], [0.73, 1.645, 9.935], [5.36, 9.067, 8.988], [1.915, 2.108, 12.366], [7.337, 3.072, 5.957], [9.196, 7.953, 7.504], [1.437, 8.235, 7.428], [0.151, 8.965, 11.359], [5.002, 9.256, 16.668], [0.494, 8.724, 19.13], [2.22, 0.599, 22.321], [0.467, 6.997, 22.745], [7.467, 0.731, 18.741], [2.223, 9.845, 20.736], [1.007, 2.224, 15.167], [5.721, 9.853, 20.733], [9.219, 0.6, 22.319], [5.72, 7.326, 20.934], [5.673, 10.122, 18.584], [5.72, 0.602, 22.317], [7.321, 3.449, 18.823], [7.589, 7.247, 15.114], [5.72, 2.076, 20.927], [4.842, 0.293, 15.352], [7.471, 8.439, 21.217], [7.471, 4.557, 22.69], [5.72, 5.852, 22.322], [0.472, 3.185, 21.219], [3.971, 4.556, 22.693], [0.496, 3.434, 19.067], [0.51, 7.463, 17.558], [0.56, 2.184, 17.26], [6.1, 5.079, 13.778], [3.902, 6.073, 18.832], [4.203, 2.312, 15.418], [9.34, 3.446, 17.147], [0.47, 4.555, 22.69], [9.221, 7.321, 20.924], [4.026, 0.774, 18.996], [7.473, 6.999, 22.744], [7.618, 5.957, 18.822], [7.471, 3.189, 21.216], [2.22, 7.318, 20.93], [3.28, 3.977, 14.003], [3.969, 8.437, 21.22], [9.324, 4.824, 18.612], [7.47, 9.807, 22.692], [0.469, 9.805, 22.687], [9.184, 1.023, 16.914], [2.22, 2.068, 20.929], [3.988, 3.553, 19.178], [4.005, 8.706, 19.026], [3.968, 6.998, 22.749], [5.706, 5.106, 18.662], [9.221, 2.071, 20.929], [0.474, 0.712, 18.704], [2.233, 3.51, 17.2], [3.841, 7.422, 17.24], [3.97, 3.188, 21.218], [7.75, 7.36, 17.301], [5.045, 4.119, 16.997], [2.274, 10.102, 18.607], [2.22, 5.848, 22.322], [5.72, 4.604, 20.735], [3.969, 1.748, 22.745], [3.971, 9.806, 22.694], [2.199, 4.896, 18.647], [7.469, 1.75, 22.742], [9.218, 9.849, 20.734], [7.005, 3.006, 15.75], [3.918, 2.32, 17.596], [9.221, 4.598, 20.732], [0.47, 1.746, 22.748], [2.152, 8.741, 17.109], [9.201, 10.15, 18.547], [9.336, 8.738, 17.111], [9.22, 5.851, 22.316], [7.384, 8.706, 18.885], [0.471, 8.434, 21.216], [2.222, 4.597, 20.737], [2.09, 6.266, 17.089], [5.82, 6.758, 17.363], [8.708, 6.08, 12.421], [5.71, 1.187, 17.1], [3.141, 0.334, 14.335], [2.406, 1.011, 17.12], [0.473, 6.015, 19.022], [7.69, 2.271, 17.237], [4.751, 4.465, 15.085], [9.411, 6.204, 17.046], [7.243, 6.519, 13.499], [2.52, 2.137, 14.18], [4.184, 6.138, 15.467], [6.1, 0.182, 13.863]]}, "structure_after_r2SCAN": {"cell_angstrom": [10.5, 10.5, 28.0], "elements": "O O O O Si O O Si O Si O Si O O O O O Si Si O O Si Si Si O Si O O O Si O O O Si Si O O O Si O Si O O Si O Si O O Si O O O O O Si O O O O O O Si O Si Si O O O Si O O Si O O Hf O O O O O Hf O Hf Hf O O O Hf Hf O Hf Hf O O Hf Hf O O O O O O O O O Hf O O Hf Hf O O O O O O O Hf O O O Hf Hf Hf O Hf Hf O O O Hf O O O Hf O O O Hf O Hf O Hf O O O O O O O O Ta Ta O Ta Ta O O", "tags": "11101010110011101010101001111111010100000111000000000001100111001111000111221212221211212222211111112212122121221211212111211122221221122111212211111111111111", "positions_angstrom": [[2.824, 5.679, 11.436], [7.615, 8.273, 9.661], [9.834, 2.109, 12.054], [5.884, 2.443, 5.523], [0.712, 1.445, 11.538], [0.564, 1.267, 5.438], [7.249, 2.064, 12.259], [8.22, 1.629, 8.324], [8.86, 6.132, 9.532], [3.997, 5.221, 10.393], [4.979, 0.571, 7.289], [3.121, 4.092, 7.706], [6.789, 10.211, 11.276], [0.388, 9.074, 9.737], [0.929, 7.629, 11.86], [8.508, 2.124, 5.284], [9.084, 8.922, 11.715], [9.2, 8.319, 5.901], [1.498, 8.156, 9.002], [8.0, 7.351, 5.295], [5.634, 1.315, 9.572], [5.835, 0.018, 8.542], [7.558, 8.81, 11.184], [1.862, 1.843, 8.801], [3.276, 1.653, 5.655], [4.368, 7.803, 9.09], [8.464, 1.812, 9.872], [3.224, 4.949, 9.023], [0.233, 5.099, 11.199], [1.356, 6.256, 11.052], [8.29, 4.062, 11.003], [1.245, 6.634, 9.473], [7.012, 6.582, 7.572], [9.159, 5.392, 10.954], [3.934, 6.487, 6.193], [2.986, 8.498, 9.576], [9.583, 1.3, 7.52], [5.411, 6.386, 5.499], [4.66, 1.943, 6.473], [0.157, 7.94, 5.251], [6.974, 6.236, 5.97], [0.753, 10.368, 11.949], [3.176, 1.935, 9.736], [8.465, 2.5, 11.32], [1.915, 0.639, 7.709], [9.534, 1.0, 5.917], [1.792, 3.168, 7.838], [2.84, 7.321, 5.334], [8.152, 7.243, 8.532], [7.395, 0.229, 8.135], [2.162, 9.77, 5.448], [4.149, 7.168, 7.635], [7.429, 4.682, 5.652], [3.195, 5.057, 6.418], [1.643, 8.293, 5.831], [4.77, 1.458, 11.912], [4.871, 6.595, 10.092], [9.048, 9.944, 5.65], [7.467, 2.858, 7.565], [6.665, 7.856, 12.185], [4.784, 3.818, 10.706], [6.227, 0.822, 12.332], [4.41, 3.12, 7.562], [1.981, 0.748, 6.064], [4.584, 2.181, 10.455], [0.721, 1.645, 9.916], [5.369, 9.065, 8.977], [1.938, 2.179, 12.27], [7.337, 3.072, 5.957], [9.196, 7.953, 7.504], [1.437, 8.235, 7.428], [0.166, 8.994, 11.353], [5.076, 9.355, 16.534], [0.574, 8.864, 18.957], [2.296, 0.744, 22.158], [0.544, 7.142, 22.582], [7.549, 0.872, 18.575], [2.3, 9.99, 20.574], [1.013, 2.343, 15.036], [5.797, 9.998, 20.57], [9.296, 0.745, 22.156], [5.797, 7.471, 20.771], [5.754, 10.252, 18.438], [5.796, 0.747, 22.155], [7.371, 3.589, 18.626], [7.646, 7.324, 15.008], [5.796, 2.221, 20.765], [4.847, 0.38, 15.242], [7.548, 8.584, 21.054], [7.547, 4.702, 22.527], [5.796, 5.997, 22.159], [0.548, 3.33, 21.056], [4.048, 4.701, 22.531], [0.582, 3.58, 18.901], [0.589, 7.589, 17.395], [0.63, 2.312, 17.122], [6.129, 5.123, 13.618], [3.982, 6.196, 18.672], [4.261, 2.416, 15.257], [9.423, 3.566, 17.001], [0.547, 4.7, 22.528], [9.297, 7.466, 20.762], [4.111, 0.906, 18.843], [7.55, 7.144, 22.581], [7.704, 6.097, 18.69], [7.548, 3.334, 21.054], [2.297, 7.463, 20.768], [3.29, 4.084, 13.862], [4.045, 8.582, 21.058], [9.407, 4.962, 18.452], [7.547, 9.952, 22.529], [0.545, 9.95, 22.525], [9.272, 1.14, 16.754], [2.297, 2.213, 20.767], [4.072, 3.69, 19.011], [4.083, 8.836, 18.87], [4.045, 7.143, 22.586], [5.791, 5.232, 18.503], [9.298, 2.216, 20.767], [0.558, 0.847, 18.546], [2.321, 3.626, 17.04], [3.919, 7.533, 17.1], [4.046, 3.333, 21.056], [7.826, 7.48, 17.169], [5.13, 4.233, 16.819], [2.356, 10.223, 18.451], [2.296, 5.993, 22.16], [5.796, 4.749, 20.572], [4.046, 1.893, 22.582], [4.048, 9.951, 22.531], [2.278, 5.022, 18.486], [7.546, 1.894, 22.58], [9.294, 9.994, 20.571], [7.116, 3.079, 15.551], [4.003, 2.441, 17.45], [9.298, 4.743, 20.57], [0.547, 1.891, 22.586], [2.237, 8.863, 16.953], [9.282, 10.281, 18.389], [9.405, 8.862, 16.962], [9.296, 5.996, 22.154], [7.452, 8.848, 18.729], [0.548, 8.579, 21.053], [2.299, 4.742, 20.575], [2.168, 6.381, 16.926], [5.897, 6.865, 17.209], [8.747, 6.158, 12.35], [5.784, 1.296, 16.937], [3.155, 0.442, 14.213], [2.503, 1.122, 16.957], [0.552, 6.156, 18.858], [7.773, 2.386, 17.062], [4.776, 4.576, 14.929], [9.487, 6.323, 16.887], [7.269, 6.576, 13.417], [2.544, 2.248, 14.087], [4.266, 6.27, 15.292], [6.134, 0.187, 13.797]]}, "run_times": ["melt and quench of 2 cells with the learned potential PET-MAD, 64 runs (158 atoms): 1,997 to 5,531 s each on 4 vCPUs (AMD EPYC, Intel Xeon).", "r²SCAN relaxation, 128 runs (158 atoms): 118 to 1,079 s each on 16 vCPUs (AMD EPYC, Intel Xeon).", "HSE06 single point, 4 runs (158 atoms): 459 to 984 s each on 16 vCPUs (AMD EPYC, Intel Xeon)."]}